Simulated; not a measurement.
{"formula": "CaIn2Se4", "space_group": "Cccm", "property": "band gap under pressure", "method": {"name": "r²SCAN+rVV10, from cells of slightly less and more volume with the shape and atoms relaxed, at 0 K", "program": "dft", "known_error": "In our tests of r²SCAN on nine mostly stiff crystals without moments, the gap's dE/d ln V was on average 1.0 eV from the measured one and its dE/dP 7 meV per GPa, though a soft crystal's error per GPa can be many times that."}, "notes": ["The remaining notes are on the crystal's structure and ground state.", "The gap in r²SCAN+rVV10 is typically 20 to 30% too narrow, by our tests."], "values": {"gap_slope_with_pressure_meV_per_GPa": -54.1, "gap_slope_with_log_volume_eV": 1.95, "least_direct_gap_slope_with_log_volume_eV": -1.02, "hydrostatic_bulk_modulus_GPa": 36.1}, "structure": {"cell": {"a": 6.756, "b": 10.603, "c": 10.683}, "sites": [["Ca", "4a", 0, 0, 0.25], ["In", "8l", 0.0039, 0.2774, 0], ["Se", "8k", 0.25, 0.25, 0.1859], ["Se", "8l", 0.2147, 0.9333, 0]], "relaxed_in": "r²SCAN+rVV10", "starting_structure": "a calculated one, made by putting other elements into a structure from the Materials Project or the Crystallography Open Database and relaxing it with the learned potential PET-OMat"}, "ground_state": {"method": "r²SCAN+rVV10", "program": "dft", "energy_above_hull_meV_per_atom": 24, "band_gap_eV": 2.0, "magnetic_order": "none"}, "notes_on_the_results": {"notes": ["With 2% less and more volume (steps of 0.02 in ln V), and the shape and atoms relaxed, the pressure changes by +0.76 and −0.69 GPa, which is a bulk modulus of 36.1 GPa. Each 1% of volume changes a by 0.18%, b by 0.46% and c by 0.36%.", "The r²SCAN+rVV10 gap changes by −40 meV when squeezed and by +38 meV when stretched, so dE/d ln V is 1.95 eV and dE/dP is −54.1 meV per GPa.", "The least direct gap changes by +19 meV when squeezed and by −21 meV when stretched, so its dE/d ln V is −1.02 eV and its dE/dP is 28.3 meV per GPa."]}, "run_times": {"this_property": ["r²SCAN+rVV10 relaxation in a fixed cell, 6 runs (14 atoms, 108 k-points): from 12 s (3 steps) to 20 s (4 steps) on 16 vCPUs (AMD EPYC), summing to 1.7 min.", "r²SCAN+rVV10 single point with band energies, 3 runs (14 atoms, 32 k-points): from 8 s to 9 s (both of those: bands at 26 k-points) on 16 vCPUs (AMD EPYC), summing to 26 s.", "Together these used 34 vCPU-minutes."]}}